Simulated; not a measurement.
{"formula": "PbTiO3", "space_group": "P4mm", "property": "second-order optical susceptibility", "method": {"name": "r²SCAN perturbation theory to third order, for the electrons at low frequency with the ions held", "program": "The DFT code, with our own scripts for the figures over directions", "known_error": "In our tests on 17 crystals with gaps over 1.5 eV in r²SCAN, a main entry was typically 15% from the one measured with infrared light and at worst 3 times it, in NaNO₂, and small entries were far rougher."}, "notes": ["The response has local fields but no excitons, and keeps r²SCAN's own gap, which is about 2.1 eV on its k-mesh, though a mesh can miss the band edges.", "d is half of χ⁽²⁾, in Voigt's notation with x, y and z along a, b and c. Symmetry, and Kleinman's at low frequency, gives the entries that aren't listed, and all change sign in the inverted crystal.", "A powder's d is Kurtz and Perry's root mean square over orientations, which ignores phase matching. The largest d is a size, without its sign.", "Where a cation has a lone pair, as Pb, Bi and Sn can, r²SCAN can greatly overstate the polar distortion, as it did in PbTiO₃ and Sn₂P₂S₆.", "The tests that give the known error had no compound of Pb.", "The values leave out spin–orbit coupling.", "The remaining notes are on the crystal's structure and ground state.", "The gap in r²SCAN is typically 20 to 30% too narrow, by our tests."], "caution": "The crystal's structure or ground state is in some doubt; see the notes after the results.", "values": {"powder_d_pm_per_V": 18.4, "largest_d_with_pump_and_harmonic_polarised_alike_pm_per_V": 21.6, "light_polarised_for_that_d": "at θ = 56° from z, at any φ", "d_pm_per_V": {"d31": -19.1, "d33": 2.49}, "refractive_indices_for_light_polarised": {"across c": 2.458, "along c": 2.394}, "miller_ratio_pm_per_V": 0.153}, "measured": ["Measured: refractive index 2.5637 (at 1152 nm, in the basal plane, 298 K).", "Measured: refractive index 2.52 (along c, n_infinity, electronic long-wavelength limit).", "Measured: refractive index 2.5715 (tetragonal, in the basal plane, 293 K).", "Measured: refractive index 2.7744 (at 488 nm, along c, 298 K)."], "structure": {"cell": {"a": 3.842, "c": 4.486}, "sites": [["Pb", "1a", 0, 0, 0], ["Ti", "1b", 0.5, 0.5, 0.4515], ["O", "1b", 0.5, 0.5, 0.8396], ["O", "2c", 0.5, 0, 0.3486]], "relaxed_in": "r²SCAN", "starting_structure": "a measured one from the Crystallography Open Database"}, "ground_state": {"method": "r²SCAN", "program": "dft", "energy_above_hull_meV_per_atom": 0, "magnetic_order": "none"}, "notes_on_the_results": {"notes": ["Miller's ratio is the powder's d over the cube of the mean linear susceptibility. The run bounds its own numerical error at 0.36 pm/V in an entry of d.", "The remaining notes are on the crystal's structure and ground state.", "Its cell's c ends 8% longer than in the measured structure from which it began, which is beyond the usual error."]}, "run_times": {"this_property": ["r²SCAN DFPT Raman tensors and χ⁽²⁾ with their ground state (5 atoms, 4×4×4 k-mesh, 10×10×10 k-mesh for the field's response in a reduced basis): 9.1 min on 16 vCPUs (Intel Xeon)."]}}